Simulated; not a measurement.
{"series": "A molecule breaks one of a surface atom's bonds (the proton's relay: none; the surface: Ge(110), with one H on each top Ge atom; the site: 1; the bond: to *Ge (a back bond); the atom's end groups: F₃; the atom's bonds to the solid: 1; the earlier steps: 2 × HF)", "what_changes": "the etchant", "about": "These values are gathered from the members' own records, and the series may have further members that aren't given here. A pair of members is compared in the methods that have both. The methods disagree on it if two put it in opposite orders, each by more than any stated margin, and it's otherwise too close to tell if one is within that margin. Signs are counted likewise. A percentage is null where the mean size is within the margin. Agreement between methods doesn't show that they're right.", "quantities": [{"quantity": "the reaction energy, in eV", "methods_and_checks": [{"for": ["F₂", "HF"], "about": "Plane-wave PAW DFT on slabs in VASP 6.6.1, with no zero-point terms. A learned potential proposed the structures, r²SCAN+rVV10 converged them, and any other method is a single point on those. Where 17 saddles from the same search were set against experiments, mostly for small molecules on silicon and metals, r²SCAN+rVV10's energy from the gas was off by 0.38 eV on average (70% of their mean size), and too low in 16. Against seven measured activation energies of eliminations from silanes, halodisilanes and germanes in the gas, r²SCAN+rVV10 with zero-point terms was off by 0.18 eV on average (8%), and missed our mark on the changes between like reactions (0.28 eV off, or about 100% of their mean size). On those molecules ωB97M-V (7%) and CCSD(T) (5%) met our marks. The highest step of one atom's removal didn't predict the measured activation energies of eight whole etches of Si and SiO₂, and missed our mark. Three of those, all by halogens or their atoms, had a stage for which no path to a stable product was found, and the other five were off by 0.8 eV on average (about 80%). These checks, and any counts of repeated searches, are from calculations in our DFT code, another code. The quickest 26 of 28 steps that were searched afresh in both codes had the same sort of outcome, though in one a search found only a part of the path. Their r²SCAN+rVV10 barriers and other energies differed by a mean 0.018 eV (under 2%), and by at most 0.05 eV but for two reaction energies (0.13 and 0.28 eV), whose searches probably found different products. The other 2 weren't compared. RPBE has no dispersion term, so can put a state that dispersion binds, as it does a large adsorbed molecule, far too high. The methods' agreement is therefore also counted without it."}, {"for": ["H₂O"], "about": "Plane-wave PAW DFT on slabs in VASP 6.6.1, with no zero-point terms. A learned potential proposed the structures, r²SCAN+rVV10 converged them, and any other method is a single point on those. Where 17 saddles from the same search were set against experiments, mostly for small molecules on silicon and metals, r²SCAN+rVV10's energy from the gas was off by 0.38 eV on average (70% of their mean size), and too low in 16. Against seven measured activation energies of eliminations from silanes, halodisilanes and germanes in the gas, r²SCAN+rVV10 with zero-point terms was off by 0.18 eV on average (8%), and missed our mark on the changes between like reactions (0.28 eV off, or about 100% of their mean size). On those molecules ωB97M-V (7%) and CCSD(T) (5%) met our marks. The highest step of one atom's removal didn't predict the measured activation energies of eight whole etches of Si and SiO₂, and missed our mark. Three of those, all by halogens or their atoms, had a stage for which no path to a stable product was found, and the other five were off by 0.8 eV on average (about 80%). These checks, and any counts of repeated searches, are from calculations in our DFT code, another code. The quickest 26 of 28 steps that were searched afresh in both codes had the same sort of outcome, though in one a search found only a part of the path. Their r²SCAN+rVV10 barriers and other energies differed by a mean 0.018 eV (under 2%), and by at most 0.05 eV but for two reaction energies (0.13 and 0.28 eV), whose searches probably found different products. The other 2 weren't compared. RPBE has no dispersion term, so can put a state that dispersion binds, as it does a large adsorbed molecule, far too high. The methods' agreement is therefore also counted without it. A value “on a cluster” is a hybrid's on the slab, corrected to the named method on a cluster that is cut from it, and so isn't independent of that hybrid's."}], "members": [{"member": "F₂", "note": "Its own record lists a doubt. Earlier steps left its group in a pit, and the value includes the relief of any strain there.", "r²SCAN+rVV10": -6.35, "HSE06-D3(BJ)": -6.29, "rev-vdW-DF2": -6.09, "RPBE": -6.86}, {"member": "HF", "note": "Earlier steps left its group in a pit, and the value includes the relief of any strain there.", "r²SCAN+rVV10": -0.3, "HSE06-D3(BJ)": -0.28, "rev-vdW-DF2": -0.26, "RPBE": -1.2}, {"member": "H₂O", "note": "Its own record lists a doubt. Earlier steps left its group in a pit, and the value includes the relief of any strain there.", "r²SCAN+rVV10": -0.16, "HSE06-D3(BJ)": -0.16, "rev-vdW-DF2": -0.14, "RPBE": -1.04, "ωB97M-V on a cluster": -0.22}], "agreement": {"margin": 0.03, "all methods but RPBE and ωB97M-V on a cluster": {"on_each_member's_sign": {"agree": 3, "disagree": 0}, "on_each_pair's_order": {"agree": 3, "disagree": 0}}, "all methods": {"on_each_member's_sign": {"agree": 3, "disagree": 0}, "on_each_pair's_order": {"agree": 3, "disagree": 0}}, "HSE06-D3(BJ) against r²SCAN+rVV10": {"on_each_member's_sign": {"agree": 3, "disagree": 0}, "on_each_pair's_order": {"agree": 3, "disagree": 0}, "mean_difference": 0.0267, "mean_absolute_difference_as_percent_of_the_mean_size": 1.2, "mean_absolute_difference_in_changes_between_members_as_percent_of_their_mean_size": 1.0}, "rev-vdW-DF2 against r²SCAN+rVV10": {"on_each_member's_sign": {"agree": 3, "disagree": 0}, "on_each_pair's_order": {"agree": 3, "disagree": 0}, "mean_difference": 0.107, "mean_absolute_difference_as_percent_of_the_mean_size": 4.7, "mean_absolute_difference_in_changes_between_members_as_percent_of_their_mean_size": 3.9}, "RPBE against r²SCAN+rVV10": {"on_each_member's_sign": {"agree": 3, "disagree": 0}, "on_each_pair's_order": {"agree": 3, "disagree": 0}, "mean_difference": -0.763, "mean_absolute_difference_as_percent_of_the_mean_size": 33.6, "mean_absolute_difference_in_changes_between_members_as_percent_of_their_mean_size": 6.3}}}, {"quantity": "the adsorption energy, in eV", "methods_and_checks": [{"for": ["HF"], "about": "Plane-wave PAW DFT on slabs in VASP 6.6.1, with no zero-point terms. A learned potential proposed the structures, r²SCAN+rVV10 converged them, and any other method is a single point on those. Where 17 saddles from the same search were set against experiments, mostly for small molecules on silicon and metals, r²SCAN+rVV10's energy from the gas was off by 0.38 eV on average (70% of their mean size), and too low in 16. Against seven measured activation energies of eliminations from silanes, halodisilanes and germanes in the gas, r²SCAN+rVV10 with zero-point terms was off by 0.18 eV on average (8%), and missed our mark on the changes between like reactions (0.28 eV off, or about 100% of their mean size). On those molecules ωB97M-V (7%) and CCSD(T) (5%) met our marks. The highest step of one atom's removal didn't predict the measured activation energies of eight whole etches of Si and SiO₂, and missed our mark. Three of those, all by halogens or their atoms, had a stage for which no path to a stable product was found, and the other five were off by 0.8 eV on average (about 80%). These checks, and any counts of repeated searches, are from calculations in our DFT code, another code. The quickest 26 of 28 steps that were searched afresh in both codes had the same sort of outcome, though in one a search found only a part of the path. Their r²SCAN+rVV10 barriers and other energies differed by a mean 0.018 eV (under 2%), and by at most 0.05 eV but for two reaction energies (0.13 and 0.28 eV), whose searches probably found different products. The other 2 weren't compared. RPBE has no dispersion term, so can put a state that dispersion binds, as it does a large adsorbed molecule, far too high. The methods' agreement is therefore also counted without it."}, {"for": ["H₂O"], "about": "Plane-wave PAW DFT on slabs in VASP 6.6.1, with no zero-point terms. A learned potential proposed the structures, r²SCAN+rVV10 converged them, and any other method is a single point on those. Where 17 saddles from the same search were set against experiments, mostly for small molecules on silicon and metals, r²SCAN+rVV10's energy from the gas was off by 0.38 eV on average (70% of their mean size), and too low in 16. Against seven measured activation energies of eliminations from silanes, halodisilanes and germanes in the gas, r²SCAN+rVV10 with zero-point terms was off by 0.18 eV on average (8%), and missed our mark on the changes between like reactions (0.28 eV off, or about 100% of their mean size). On those molecules ωB97M-V (7%) and CCSD(T) (5%) met our marks. The highest step of one atom's removal didn't predict the measured activation energies of eight whole etches of Si and SiO₂, and missed our mark. Three of those, all by halogens or their atoms, had a stage for which no path to a stable product was found, and the other five were off by 0.8 eV on average (about 80%). These checks, and any counts of repeated searches, are from calculations in our DFT code, another code. The quickest 26 of 28 steps that were searched afresh in both codes had the same sort of outcome, though in one a search found only a part of the path. Their r²SCAN+rVV10 barriers and other energies differed by a mean 0.018 eV (under 2%), and by at most 0.05 eV but for two reaction energies (0.13 and 0.28 eV), whose searches probably found different products. The other 2 weren't compared. RPBE has no dispersion term, so can put a state that dispersion binds, as it does a large adsorbed molecule, far too high. The methods' agreement is therefore also counted without it. A value “on a cluster” is a hybrid's on the slab, corrected to the named method on a cluster that is cut from it, and so isn't independent of that hybrid's."}], "members": [{"member": "HF", "note": "Earlier steps left its group in a pit, and the value includes the relief of any strain there.", "r²SCAN+rVV10": -0.36, "HSE06-D3(BJ)": -0.32, "rev-vdW-DF2": -0.32, "RPBE": -0.14}, {"member": "H₂O", "note": "Its own record lists a doubt. Earlier steps left its group in a pit, and the value includes the relief of any strain there.", "r²SCAN+rVV10": -0.27, "HSE06-D3(BJ)": -0.24, "rev-vdW-DF2": -0.25, "RPBE": -0.03, "ωB97M-V on a cluster": -0.24}], "agreement": {"margin": 0.03, "all methods but RPBE and ωB97M-V on a cluster": {"on_each_member's_sign": {"agree": 2, "disagree": 0}, "on_each_pair's_order": {"agree": 1, "disagree": 0}}, "all methods": {"on_each_member's_sign": {"agree": 1, "disagree": 0, "too_close_to_tell": 1}, "on_each_pair's_order": {"agree": 1, "disagree": 0}}, "HSE06-D3(BJ) against r²SCAN+rVV10": {"on_each_member's_sign": {"agree": 2, "disagree": 0}, "on_each_pair's_order": {"agree": 1, "disagree": 0}, "mean_difference": 0.035, "mean_absolute_difference_as_percent_of_the_mean_size": 11.1, "mean_absolute_difference_in_changes_between_members_as_percent_of_their_mean_size": 11.1}, "rev-vdW-DF2 against r²SCAN+rVV10": {"on_each_member's_sign": {"agree": 2, "disagree": 0}, "on_each_pair's_order": {"agree": 1, "disagree": 0}, "mean_difference": 0.03, "mean_absolute_difference_as_percent_of_the_mean_size": 9.5, "mean_absolute_difference_in_changes_between_members_as_percent_of_their_mean_size": 22.2}, "RPBE against r²SCAN+rVV10": {"on_each_member's_sign": {"agree": 1, "disagree": 0, "too_close_to_tell": 1}, "on_each_pair's_order": {"agree": 1, "disagree": 0}, "mean_difference": 0.23, "mean_absolute_difference_as_percent_of_the_mean_size": 73.0, "mean_absolute_difference_in_changes_between_members_as_percent_of_their_mean_size": 22.2}}}]}